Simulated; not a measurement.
{"formula": "CdTe", "space_group": "Pmmn", "property": "Bader charges", "method": {"name": "r²SCAN+rVV10, with Bader's analysis of the density", "program": "our DFT code", "known_error": "In our tests on over 100 crystals, our DFT code's and VASP's mean charges of an element differed by 0.01 e in the median, and by about 0.3 e at most, in perchlorates, where our DFT code's match a calculation with all the electrons."}, "notes": ["A Bader charge is not an oxidation state: in a salt it's usually smaller, and in an alloy it also counts how the atoms share the space.", "Our own script averages the atoms' charges, and gives any maximum of the density on a bond between two like atoms of a non-metal or metalloid to those atoms.", "The values leave out spin–orbit coupling.", "The remaining notes are on the crystal's structure and ground state.", "The gap in r²SCAN+rVV10 is typically 20 to 30% too narrow, by our tests.", "With spin–orbit coupling a gap in r²SCAN+rVV10 is usually too narrow, so it needn't be nearer the real one than the gap without."], "caution": "The crystal's structure or ground state is in some doubt; see the notes after the results.", "values": {"mean_charges_e": {"Cd": 0.6, "Te": -0.6}, "mean_basin_volumes_Å3": {"Cd": 24.4, "Te": 44.2}}, "structure": {"origin_choice": 2, "cell": {"a": 4.587, "b": 14.153, "c": 6.341}, "sites": [["Cd", "2a", 0.25, 0.25, 0.0302], ["Cd", "4e", 0.25, 0.6026, 0.5194], ["Te", "2b", 0.25, 0.75, 0.2276], ["Te", "4e", 0.25, 0.0717, 0.2343]], "relaxed_in": "r²SCAN+rVV10", "starting_structure": "a calculated one from the Alexandria database"}, "ground_state": {"method": "r²SCAN+rVV10", "program": "our DFT code", "energy_above_hull_meV_per_atom": 87, "magnetic_order": "none"}, "notes_on_the_results": {"notes": ["The remaining notes are on the crystal's structure and ground state.", "The crystal's relaxation moved far from the starting structure.", "The crystal lies 87 meV per atom above another structure of this formula, a measured one (COD 9008840) in space group F-43m."]}, "run_times": {"this_property": ["Our DFT code, r²SCAN+rVV10 single point with Bader charges (12 atoms, 100 k-points): 58 s on 4 vCPUs (AMD EPYC)."]}}